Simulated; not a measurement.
{"series": "Core levels after adsorption of BMe3 on the close-packed faces of bare metals", "what_changes": "the metal", "about": "These values are gathered from the members' own records, and the series may have further members that aren't given here. A pair of members is compared in the methods that have both. The methods disagree on it if two put it in opposite orders, each by more than any stated margin, and it's otherwise too close to tell if one is within that margin. Signs are counted likewise. A percentage is null where the mean size is within the margin. Agreement between methods doesn't show that they're right.", "quantities": [{"quantity": "B 1s binding energy from the Fermi level, in eV", "methods_and_checks": ["Plane-wave PAW DFT in VASP 6.6.1, as the difference of total energies with and without a core hole, corrected on a surface for the hole's periodic images. Each functional takes the same structure, which r²SCAN+rVV10 in our DFT code relaxed, mostly from a learned potential's proposal. Each element's binding energies are tied to one measured line, so the functionals' agreement on their size shows little, and it's their changes between members that test them. The runs have a frozen core, and on our test molecules r²SCAN's 2p shifts of Al, Si, P and S were on average 6 to 7% larger than all-electron PySCF's, by up to 0.6 eV, and some metals' were off by as large a share or more. A small shift whose initial- and final-state parts nearly cancel can be off by a larger one. A member with unlike atoms of an element gives the sort that its note names. Unless the quantity names an element, that atom can be of another element from one member to the next, as the one that binds comes first. Outside metals each face has its own zero, its vacuum level, so a change of binding energy between faces includes that of their potentials, and spectra wouldn't show it as it stands. Members can differ in their site and coverage, and their own records have the known errors."], "members": [{"member": "bare Ru(0001)", "note": "1s of B in BMe3, bonded to 3 C, and to 3 Ru of the surface; its sort is unchecked against measurements", "r²SCAN": 188.68, "RPBE": 189.01, "PBEsol": 188.96}, {"member": "bare Rh(111)", "note": "1s of B in BMe3, bonded to 3 C, and to 3 Rh of the surface; its sort is unchecked against measurements", "r²SCAN": 188.74, "RPBE": 189.06, "PBEsol": 188.99}, {"member": "bare Ir(111)", "note": "1s of B in BMe3, bonded to 3 C, and to 3 Ir of the surface; its sort is unchecked against measurements", "r²SCAN": 189.06, "RPBE": 189.38, "PBEsol": 189.32}], "agreement": {"margin": 0.1, "all methods": {"on_each_member's_sign": {"agree": 3, "disagree": 0}, "on_each_pair's_order": {"agree": 2, "disagree": 0, "too_close_to_tell": 1}}, "RPBE against r²SCAN": {"on_each_member's_sign": {"agree": 3, "disagree": 0}, "on_each_pair's_order": {"agree": 2, "disagree": 0, "too_close_to_tell": 1}, "mean_difference": 0.323, "mean_absolute_difference_as_percent_of_the_mean_size": 0.2, "mean_absolute_difference_in_changes_between_members_as_percent_of_their_mean_size": 2.6}, "PBEsol against r²SCAN": {"on_each_member's_sign": {"agree": 3, "disagree": 0}, "on_each_pair's_order": {"agree": 2, "disagree": 0, "too_close_to_tell": 1}, "mean_difference": 0.263, "mean_absolute_difference_as_percent_of_the_mean_size": 0.1, "mean_absolute_difference_in_changes_between_members_as_percent_of_their_mean_size": 7.9}}}, {"quantity": "shift from free BMe3's B bonded to 3 C, in eV", "methods_and_checks": ["Plane-wave PAW DFT in VASP 6.6.1, as the difference of total energies with and without a core hole, corrected on a surface for the hole's periodic images. Each functional takes the same structure, which r²SCAN+rVV10 in our DFT code relaxed, mostly from a learned potential's proposal. Each element's binding energies are tied to one measured line, so the functionals' agreement on their size shows little, and it's their changes between members that test them. The runs have a frozen core, and on our test molecules r²SCAN's 2p shifts of Al, Si, P and S were on average 6 to 7% larger than all-electron PySCF's, by up to 0.6 eV, and some metals' were off by as large a share or more. A small shift whose initial- and final-state parts nearly cancel can be off by a larger one. A member with unlike atoms of an element gives the sort that its note names. Unless the quantity names an element, that atom can be of another element from one member to the next, as the one that binds comes first. Outside metals each face has its own zero, its vacuum level, so a change of binding energy between faces includes that of their potentials, and spectra wouldn't show it as it stands. Members can differ in their site and coverage, and their own records have the known errors."], "members": [{"member": "bare Ru(0001)", "note": "1s of B in BMe3, bonded to 3 C, and to 3 Ru of the surface; counted from free BMe3's B bonded to 3 C; its sort is unchecked against measurements", "r²SCAN": -2.19, "RPBE": -2.29, "PBEsol": -2.03}, {"member": "bare Rh(111)", "note": "1s of B in BMe3, bonded to 3 C, and to 3 Rh of the surface; counted from free BMe3's B bonded to 3 C; its sort is unchecked against measurements", "r²SCAN": -2.04, "RPBE": -2.14, "PBEsol": -1.88}, {"member": "bare Ir(111)", "note": "1s of B in BMe3, bonded to 3 C, and to 3 Ir of the surface; counted from free BMe3's B bonded to 3 C; its sort is unchecked against measurements", "r²SCAN": -1.29, "RPBE": -1.43, "PBEsol": -1.19}], "agreement": {"margin": 0.1, "all methods": {"on_each_member's_sign": {"agree": 3, "disagree": 0}, "on_each_pair's_order": {"agree": 3, "disagree": 0}}, "RPBE against r²SCAN": {"on_each_member's_sign": {"agree": 3, "disagree": 0}, "on_each_pair's_order": {"agree": 3, "disagree": 0}, "mean_difference": -0.113, "mean_absolute_difference_as_percent_of_the_mean_size": 6.2, "mean_absolute_difference_in_changes_between_members_as_percent_of_their_mean_size": 4.4}, "PBEsol against r²SCAN": {"on_each_member's_sign": {"agree": 3, "disagree": 0}, "on_each_pair's_order": {"agree": 3, "disagree": 0}, "mean_difference": 0.14, "mean_absolute_difference_as_percent_of_the_mean_size": 7.6, "mean_absolute_difference_in_changes_between_members_as_percent_of_their_mean_size": 6.7}}}, {"quantity": "C 1s binding energy from the Fermi level, in eV", "methods_and_checks": ["Plane-wave PAW DFT in VASP 6.6.1, as the difference of total energies with and without a core hole, corrected on a surface for the hole's periodic images. Each functional takes the same structure, which r²SCAN+rVV10 in our DFT code relaxed, mostly from a learned potential's proposal. Each element's binding energies are tied to one measured line, so the functionals' agreement on their size shows little, and it's their changes between members that test them. The runs have a frozen core, and on our test molecules r²SCAN's 2p shifts of Al, Si, P and S were on average 6 to 7% larger than all-electron PySCF's, by up to 0.6 eV, and some metals' were off by as large a share or more. A small shift whose initial- and final-state parts nearly cancel can be off by a larger one. A member with unlike atoms of an element gives the sort that its note names. Unless the quantity names an element, that atom can be of another element from one member to the next, as the one that binds comes first. Outside metals each face has its own zero, its vacuum level, so a change of binding energy between faces includes that of their potentials, and spectra wouldn't show it as it stands. Members can differ in their site and coverage, and their own records have the known errors."], "members": [{"member": "bare Ru(0001)", "note": "1s of C in BMe3, bonded to 3 H and B, and to Ru of the surface; its sort is unchecked against measurements", "r²SCAN": 283.68, "RPBE": 283.71, "PBEsol": 283.7}, {"member": "bare Rh(111)", "note": "1s of C in BMe3, bonded to 3 H and B, and to Rh of the surface; its sort is unchecked against measurements", "r²SCAN": 283.6, "RPBE": 283.62, "PBEsol": 283.6}, {"member": "bare Ir(111)", "note": "1s of C in BMe3, bonded to 3 H and B, and to Ir of the surface; its sort is unchecked against measurements", "r²SCAN": 283.64, "RPBE": 283.68, "PBEsol": 283.68}], "agreement": {"margin": 0.1, "all methods": {"on_each_member's_sign": {"agree": 3, "disagree": 0}, "on_each_pair's_order": {"agree": 0, "disagree": 0, "too_close_to_tell": 3}}, "RPBE against r²SCAN": {"on_each_member's_sign": {"agree": 3, "disagree": 0}, "on_each_pair's_order": {"agree": 0, "disagree": 0, "too_close_to_tell": 3}, "mean_difference": 0.03, "mean_absolute_difference_as_percent_of_the_mean_size": 0.0, "mean_absolute_difference_in_changes_between_members_as_percent_of_their_mean_size": null}, "PBEsol against r²SCAN": {"on_each_member's_sign": {"agree": 3, "disagree": 0}, "on_each_pair's_order": {"agree": 0, "disagree": 0, "too_close_to_tell": 3}, "mean_difference": 0.02, "mean_absolute_difference_as_percent_of_the_mean_size": 0.0, "mean_absolute_difference_in_changes_between_members_as_percent_of_their_mean_size": null}}}, {"quantity": "shift from free BMe3's C bonded to 3 H and B, in eV", "methods_and_checks": ["Plane-wave PAW DFT in VASP 6.6.1, as the difference of total energies with and without a core hole, corrected on a surface for the hole's periodic images. Each functional takes the same structure, which r²SCAN+rVV10 in our DFT code relaxed, mostly from a learned potential's proposal. Each element's binding energies are tied to one measured line, so the functionals' agreement on their size shows little, and it's their changes between members that test them. The runs have a frozen core, and on our test molecules r²SCAN's 2p shifts of Al, Si, P and S were on average 6 to 7% larger than all-electron PySCF's, by up to 0.6 eV, and some metals' were off by as large a share or more. A small shift whose initial- and final-state parts nearly cancel can be off by a larger one. A member with unlike atoms of an element gives the sort that its note names. Unless the quantity names an element, that atom can be of another element from one member to the next, as the one that binds comes first. Outside metals each face has its own zero, its vacuum level, so a change of binding energy between faces includes that of their potentials, and spectra wouldn't show it as it stands. Members can differ in their site and coverage, and their own records have the known errors."], "members": [{"member": "bare Ru(0001)", "note": "1s of C in BMe3, bonded to 3 H and B, and to Ru of the surface; counted from free BMe3's C bonded to 3 H and B; its sort is unchecked against measurements", "r²SCAN": -1.16, "RPBE": -1.3, "PBEsol": -1.07}, {"member": "bare Rh(111)", "note": "1s of C in BMe3, bonded to 3 H and B, and to Rh of the surface; counted from free BMe3's C bonded to 3 H and B; its sort is unchecked against measurements", "r²SCAN": -1.16, "RPBE": -1.3, "PBEsol": -1.06}, {"member": "bare Ir(111)", "note": "1s of C in BMe3, bonded to 3 H and B, and to Ir of the surface; counted from free BMe3's C bonded to 3 H and B; its sort is unchecked against measurements", "r²SCAN": -0.69, "RPBE": -0.85, "PBEsol": -0.62}], "agreement": {"margin": 0.1, "all methods": {"on_each_member's_sign": {"agree": 3, "disagree": 0}, "on_each_pair's_order": {"agree": 2, "disagree": 0, "too_close_to_tell": 1}}, "RPBE against r²SCAN": {"on_each_member's_sign": {"agree": 3, "disagree": 0}, "on_each_pair's_order": {"agree": 2, "disagree": 0, "too_close_to_tell": 1}, "mean_difference": -0.147, "mean_absolute_difference_as_percent_of_the_mean_size": 14.6, "mean_absolute_difference_in_changes_between_members_as_percent_of_their_mean_size": 4.3}, "PBEsol against r²SCAN": {"on_each_member's_sign": {"agree": 3, "disagree": 0}, "on_each_pair's_order": {"agree": 2, "disagree": 0, "too_close_to_tell": 1}, "mean_difference": 0.0867, "mean_absolute_difference_as_percent_of_the_mean_size": 8.6, "mean_absolute_difference_in_changes_between_members_as_percent_of_their_mean_size": 6.4}}}, {"quantity": "shift from the substrate's own line, of a surface atom that the species has changed, in eV", "methods_and_checks": ["Plane-wave PAW DFT in VASP 6.6.1, as the difference of total energies with and without a core hole, corrected on a surface for the hole's periodic images. Each functional takes the same structure, which r²SCAN+rVV10 in our DFT code relaxed, mostly from a learned potential's proposal. Each element's binding energies are tied to one measured line, so the functionals' agreement on their size shows little, and it's their changes between members that test them. The runs have a frozen core, and on our test molecules r²SCAN's 2p shifts of Al, Si, P and S were on average 6 to 7% larger than all-electron PySCF's, by up to 0.6 eV, and some metals' were off by as large a share or more. A small shift whose initial- and final-state parts nearly cancel can be off by a larger one. A member with unlike atoms of an element gives the sort that its note names. Unless the quantity names an element, that atom can be of another element from one member to the next, as the one that binds comes first. Outside metals each face has its own zero, its vacuum level, so a change of binding energy between faces includes that of their potentials, and spectra wouldn't show it as it stands. Members can differ in their site and coverage, and their own records have the known errors."], "members": [{"member": "bare Ru(0001)", "note": "3d5/2 of surface Ru bonded to H and 9 Ru, and to C and B of the species; its sort is unchecked against measurements", "r²SCAN": -0.2, "RPBE": -0.19, "PBEsol": -0.17}, {"member": "bare Rh(111)", "note": "3d5/2 of surface Rh bonded to H and 9 Rh, and to C and B of the species; its sort is unchecked against measurements", "r²SCAN": -0.19, "RPBE": -0.21, "PBEsol": -0.21}, {"member": "bare Ir(111)", "note": "4f7/2 of surface Ir bonded to H and 9 Ir, and to C and B of the species; its sort is unchecked against measurements", "r²SCAN": -0.17, "RPBE": -0.18, "PBEsol": -0.17}], "agreement": {"margin": 0.1, "all methods": {"on_each_member's_sign": {"agree": 3, "disagree": 0}, "on_each_pair's_order": {"agree": 0, "disagree": 0, "too_close_to_tell": 3}}, "RPBE against r²SCAN": {"on_each_member's_sign": {"agree": 3, "disagree": 0}, "on_each_pair's_order": {"agree": 0, "disagree": 0, "too_close_to_tell": 3}, "mean_difference": -0.00667, "mean_absolute_difference_as_percent_of_the_mean_size": 7.1, "mean_absolute_difference_in_changes_between_members_as_percent_of_their_mean_size": null}, "PBEsol against r²SCAN": {"on_each_member's_sign": {"agree": 3, "disagree": 0}, "on_each_pair's_order": {"agree": 0, "disagree": 0, "too_close_to_tell": 3}, "mean_difference": 0.00333, "mean_absolute_difference_as_percent_of_the_mean_size": 8.9, "mean_absolute_difference_in_changes_between_members_as_percent_of_their_mean_size": null}}}]}